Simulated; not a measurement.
{"material": "amorphous Zn₇₄Mg₂₆ oxide", "nominal_atomic_percent": {"Mg": 13.0, "O": 50.0, "Zn": 37.0}, "how_its_cells_were_made": "The learned potential PET-MAD-S 1.6 cooled 6 melts of about 100 atoms (starting temperature 2400 to 2700 K) at 53 to 59 K/ps, with its pressure corrected to DFT's, to 45% of their starting temperature, and then to 300 K in a few ps. VASP, in r²SCAN+rVV10 without spin, then relaxed each glass's atoms and volume at 0 K. Springs kept the hot anions from pairing. So fast a quench leaves more disorder than a real glass has, and the composition may really crystallise or unmix.", "cell": "Number 6 of 6. One cell's values scatter about the glass's.", "atoms_in_the_cell": {"Mg": 13, "O": 50, "Zn": 37}, "structure": {"method": "A learned potential's quench, last relaxed in r²SCAN+rVV10 by our DFT code.", "cubic_cell_side_angstrom": 10.574, "positions_angstrom": {"Mg": [[1.46, 6.45, 2.46], [3.92, 8.4, 2.76], [0.03, 9.88, 7.05], [8.97, 3.56, 4.82], [4.01, 2.64, 0.87], [3.09, 7.78, 8.03], [4.52, 10.2, 8.8], [2.34, 1.32, 6.55], [10.48, 9.16, 2.42], [0.24, 6.88, 7.25], [8.63, 1.24, 2.08], [3.23, 1.11, 3.65], [6.14, 7.94, 8.95]], "O": [[5.39, 3.69, 7.36], [7.11, 10.48, 2.02], [4.79, 6.55, 9.54], [1.45, 8.43, 6.95], [9.48, 10.21, 5.46], [9.77, 2.84, 1.46], [1.91, 6.46, 9.3], [2.73, 2.56, 2.41], [6.3, 9.73, 9.77], [10.54, 2.6, 5.51], [6.54, 9.92, 5.09], [4.86, 8.67, 7.57], [6.93, 6.54, 7.86], [6.78, 7.07, 5.02], [9.39, 7.41, 5.99], [1.64, 1.14, 0.19], [9.73, 6.52, 8.85], [10.53, 5.93, 1.23], [2.32, 5.31, 3.8], [3.62, 6.07, 6.91], [7.44, 4.01, 9.67], [2.94, 9.32, 9.66], [5.25, 4.49, 4.0], [8.35, 4.2, 6.57], [2.75, 3.15, 5.89], [0.81, 5.13, 6.64], [7.75, 7.47, 10.55], [8.22, 1.2, 10.47], [0.28, 8.9, 0.47], [4.31, 4.62, 0.96], [7.57, 5.19, 2.09], [8.91, 8.08, 3.01], [4.09, 0.91, 7.37], [2.96, 7.23, 1.52], [4.53, 1.28, 10.13], [4.99, 1.6, 4.51], [9.55, 9.71, 8.66], [5.68, 7.63, 2.19], [10.41, 0.51, 2.69], [3.96, 10.32, 2.38], [10.49, 3.61, 9.16], [3.82, 8.12, 4.67], [2.9, 3.57, 9.04], [10.0, 5.0, 4.0], [1.04, 0.85, 7.94], [7.97, 2.12, 3.96], [1.04, 8.01, 3.6], [5.9, 2.52, 1.59], [2.01, 0.27, 4.93], [7.25, 1.25, 7.3]], "Zn": [[4.62, 3.41, 5.56], [2.49, 4.52, 7.34], [10.18, 3.71, 7.23], [1.38, 2.31, 9.21], [8.65, 6.81, 1.6], [3.33, 6.3, 5.06], [6.33, 0.94, 0.41], [0.15, 0.89, 4.56], [4.42, 2.44, 8.51], [8.2, 8.66, 4.83], [3.21, 10.56, 0.59], [5.55, 0.61, 6.24], [3.64, 4.29, 2.86], [8.04, 0.88, 5.51], [6.48, 4.19, 0.8], [5.45, 8.26, 5.81], [2.01, 8.88, 5.11], [5.81, 0.04, 3.38], [5.29, 5.6, 7.77], [7.97, 6.13, 6.3], [9.47, 8.19, 9.82], [0.34, 5.42, 9.93], [8.02, 5.79, 9.26], [10.1, 6.92, 4.28], [3.3, 5.27, 9.92], [4.76, 6.63, 0.87], [9.04, 2.87, 10.19], [0.7, 10.33, 9.66], [0.9, 1.93, 1.8], [6.25, 2.85, 3.45], [1.17, 4.12, 4.91], [1.93, 7.94, 0.05], [6.84, 8.84, 1.09], [7.91, 0.13, 8.86], [6.4, 6.15, 3.41], [7.23, 3.17, 7.79], [9.55, 4.51, 2.22]]}}, "density": {"method": "The volume that VASP's r²SCAN+rVV10 gave after the learned potential's quench.", "known_error": "It was 4% from the measured density (root mean square) in 45 oxide glasses and dense films.", "g_per_cm3": 4.97}, "thermal_conductivity": {"method": "Calculated by the harmonic theory of Allen and Feldman, in r²SCAN+rVV10 without spin, by our plane-wave PAW DFT code. That relaxed the cell's atoms again at its volume, to 0.003 eV/Å, and found its force constants by perturbation theory, at 500 eV and Γ. They were interpolated to 4×4×4 wavevectors, with the long-ranged forces of the Born charges. A mode's diffusivity sums its couplings to the others by the heat flux, and we gave that sum's delta function a Gaussian's standard deviation of 1.1 meV, which is four spacings of the lower half of the modes. The modes have Bose–Einstein statistics, and the structure is frozen at every temperature. Anharmonicity, the long free paths of sound waves, any electrons' heat and a film's interfaces are left out.", "known_error": "It usually reads low, and it failed its check on films. For about 55 bulk oxide glasses at room temperature, it gave a median 0.8 of the measured value, and 0.65 to 1.1 for eight in ten. About a quarter of those were measured as diffusivities, which we multiplied by our own heat capacities. For 19 oxide and nitride films the median was 0.8 too, but that range was 0.5 to 1.6, and it predicted the changes between one laboratory's films no better than assuming none. In–Zn and In–Ga–Zn oxides read 0.45 to 0.75, and no oxide of Hf or Zr could be checked. Other temperatures are nearly unchecked, and the cold values can be much lower still, as Si₃N₄'s was at 100 K.", "at_300_k_w_per_m_k": 0.849, "along_x_y_and_z_at_300_k_w_per_m_k": [0.809, 0.889, 0.847], "by_temperature_w_per_m_k": {"100 K": 0.483, "150 K": 0.631, "200 K": 0.733, "250 K": 0.801, "300 K": 0.849, "400 K": 0.905, "500 K": 0.935, "600 K": 0.953}}, "dielectric_response": {"method": "Perturbation theory in r²SCAN+rVV10 by our DFT code, on a shifted 2×2×2 mesh, with the ions' part from the harmonic modes at Γ. One soft mode can dominate that part in a cell.", "known_error": "These weren't themselves checked against measurements. In 356 oxide cells both constants were a median 2% above those of a method in VASP, whose static constant erred by about 25% against measured oxides. That one was 1.6 to 1.8 times too high for five of nine films with much La or Zr, and only 0.4 to 0.6 of the four highest measured constants, those of Nb₂O₅, SrTa₂O₆, LaLuO₃ and a bismuth borate.", "electronic_dielectric_constant": 3.92, "static_dielectric_constant": 11.7, "mean_born_charges_e": {"Mg": 1.99, "O": -2.02, "Zn": 2.03}}, "run_times": ["r²SCAN+rVV10 relaxation, perturbation theory with a field and Allen–Feldman sums in our DFT code (100 atoms): 551 s on 16 vCPUs (AMD EPYC)."]}